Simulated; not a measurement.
{"formula": "Sc2O3", "space_group": "C2/m", "property": "Seebeck coefficient against doping and temperature", "of": {"carriers": "electrons"}, "method": {"name": "Boltzmann equation at a constant relaxation time, on r²SCAN's bands with spin–orbit coupling", "program": "The DFT code and BoltzTraP2 26.3.1"}, "notes": ["BoltzTraP2 interpolated the bands from 161 k-points that symmetry leaves distinct, and misses further points near the edges by about 1 meV.", "Each mass is that of one parabolic band with as many electrons and the same conductivity or Seebeck coefficient.", "The values without an axis are for grains of all orientations side by side. In so low a symmetry the axes are the conductivity's principal ones, which are found anew at each doping and temperature.", "While one sign of carrier conducts, the coefficient depends on how the relaxation time changes with energy, and not on its length. The second set of values has scattering in proportion to the density of states, which in doped crystals missed measurements by more, nearly always falling short, and sometimes had the wrong sign.", "Doping only moves the Fermi level in the static crystal's bands, which is crude at 10²¹ per cm³. Phonon drag and polarons are left out, and whether the crystal can be so doped or so heated isn't calculated.", "The remaining notes are on the crystal's structure and ground state.", "The gap in r²SCAN is typically 20 to 30% too narrow, by our tests."], "caution": "Some of these results are doubtful; see the notes after them.", "structure": {"cell": {"a": 13.244, "b": 3.192, "c": 7.995, "beta": 100.61}, "sites": [["Sc", "4i", 0.1358, 0, 0.4867], ["Sc", "4i", 0.1917, 0, 0.1365], ["Sc", "4i", 0.4689, 0, 0.184], ["O", "2a", 0, 0, 0], ["O", "4i", 0.033, 0, 0.6586], ["O", "4i", 0.2907, 0, 0.3785], ["O", "4i", 0.3263, 0, 0.0349], ["O", "4i", 0.3741, 0, 0.7206]], "relaxed_in": "r²SCAN", "starting_structure": "a calculated one from the Open Quantum Materials Database"}, "values": {"net_doping_per_cm3": [1e+18, 1e+19, 1e+20, 1e+21], "seebeck_coefficient_microvolt_per_K": {"300 K": [-621, -424, -238, -106], "600 K": [-737, -539, -343, -163], "900 K": [-787, -589, -392, -200]}, "seebeck_coefficient_with_scattering_by_density_of_states_microvolt_per_K": {"300 K": [-529, -332, -147, -49], "600 K": [-656, -459, -266, -116], "900 K": [-734, -536, -341, -170]}, "seebeck_coefficient_by_axis_microvolt_per_K": {"best conducting": {"300 K": [-638, -441, -255, -103], "600 K": [-727, -529, -331, -137], "900 K": [-752, -553, -355, -152]}, "second": {"300 K": [-604, -407, -226, -134], "600 K": [-772, -574, -381, -214], "900 K": [-843, -645, -448, -258]}, "third": {"300 K": [-594, -396, -206, -70], "600 K": [-713, -515, -321, -160], "900 K": [-785, -587, -391, -210]}}, "conductivity_over_relaxation_time_1e18_per_ohm_m_s": {"300 K": [0.009, 0.09, 0.84, 6.0], "600 K": [0.0062, 0.062, 0.61, 5.3], "900 K": [0.0052, 0.052, 0.51, 4.7]}, "conductivity_over_relaxation_time_by_axis_1e18_per_ohm_m_s": {"best conducting": {"300 K": [0.015, 0.15, 1.4, 12], "600 K": [0.011, 0.11, 1.1, 9.0], "900 K": [0.008, 0.08, 0.79, 6.8]}, "second": {"300 K": [0.0069, 0.068, 0.6, 4.0], "600 K": [0.005, 0.05, 0.49, 4.7], "900 K": [0.0052, 0.052, 0.52, 5.3]}, "third": {"300 K": [0.0055, 0.054, 0.49, 2.3], "600 K": [0.003, 0.029, 0.28, 2.1], "900 K": [0.0023, 0.023, 0.23, 2.0]}}, "fermi_level_above_the_conduction_band_bottom_eV": {"300 K": [-0.12, -0.06, 0.0, 0.1], "600 K": [-0.31, -0.2, -0.08, 0.07], "900 K": [-0.53, -0.35, -0.17, 0.03]}, "conductivity_mass_in_electron_masses": {"300 K": [3.1, 3.1, 3.4, 4.7], "600 K": [4.5, 4.5, 4.6, 5.3], "900 K": [5.4, 5.4, 5.5, 6.0]}, "seebeck_mass_in_electron_masses": {"300 K": [2.7, 2.7, 2.9, 3.9], "600 K": [3.3, 3.3, 3.3, 3.4], "900 K": [3.2, 3.2, 3.2, 3.2]}, "highest_power_factor_over_relaxation_time_1e10_W_per_m_K2_s": {"300 K": 6.7, "600 K": 14, "900 K": 19}, "doping_at_that_power_factor_per_cm3": {"300 K": 8e+20, "600 K": 1e+21, "900 K": 1e+21}, "seebeck_coefficient_at_that_power_factor_microvolt_per_K": {"300 K": -117, "600 K": -166, "900 K": -200}, "gap_of_these_bands_eV": 4.05}, "ground_state": {"method": "r²SCAN", "program": "dft", "energy_above_hull_meV_per_atom": 66, "magnetic_order": "none"}, "notes_on_the_results": {"notes": ["The bands have a gap of 4.05 eV, against a gap of 4.05 eV without spin–orbit coupling.", "Within 0.3 eV of their bottom, the conduction bands have minima at the zone-boundary point k = (1, 0, 0) (one valley). Here k is in the reciprocal axes of the conventional cell. Valleys with a barrier of under 15 meV between them count as one.", "The highest power factor is sought among the dopings of 10¹⁷ to 10²¹ per cm³ that give the coefficient the carriers' own sign, and leave the Fermi level within 0.5 eV of the gap. At 900 K it is still rising at one of those limits.", "The remaining notes are on the crystal's structure and ground state.", "The crystal lies 66 meV per atom above another structure of this formula, a measured one (COD 4501808) in space group Ia-3."], "on_the_method": {"known_error": "In our only tests with gaps over 1 eV in r²SCAN, on three oxides and TiCoSb, whose gaps reach 2.2 eV, it fell short of all 14 measured coefficients, typically by a third."}}, "run_times": {"this_property": ["r²SCAN+SOC single point with band energies, 2 runs (15 atoms, 60 k-points): 21 s (bands at 69 k-points) and 40 s (bands at 132 k-points) on 16 vCPUs (AMD EPYC).", "BoltzTraP2, band interpolation and Boltzmann transport (15 atoms, 13 bands, 161 irreducible k-points): 8 s on 4 vCPUs (AMD EPYC).", "BoltzTraP2, band interpolation and search for valleys (15 atoms, 13 bands, 161 irreducible k-points): 3 s on 4 vCPUs (AMD EPYC).", "Together these used 17 vCPU-minutes."]}}